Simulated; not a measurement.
{"step": "Sc(CH3NCH2)(N(CH3)2)* → Sc(N(CH3)2)* + CH3NCH2*", "face": "ScSi(010)", "about": "Part of a network of reactions for the thermal atomic layer deposition of ScSi on itself. The slab was cut from the crystal at rev-vdW-DF2's lattice (a = 3.975, b = 9.870, c = 3.658 Å), and is 7.6 Å thick, with its lowest 50% of atoms held and Sc and Si outermost. In rev-vdW-DF2 it had the lowest surface energy of 26 endings of 9 low-index faces that aren't polar, each in its smallest cell, at chemical potentials midway between those of the film's equilibria with its two neighbouring solids. In rev-vdW-DF2's tests of this slab with Cl, CO and an adatom, a finer k-mesh than the energies' moved an energy of adsorption by up to 0.01 eV (0.6%), a wider cell (where the site was the same) by 0.007 eV (0.3%), and more held layers by 0.02 eV (1.1%), where the percentages are of those energies' mean size. Its low work function can bring the program's warning of density in the vacuum, but 7.5 Å more vacuum moved the energies of HN(CH₃)₂, CH₃ and Br by at most 0.001 eV (0.1% of their binding).", "method": "Plane-wave PAW DFT in our DFT code. rev-vdW-DF2 made the structures and vibrations, from starts that learned potentials proposed, and r²SCAN+rVV10, optB88-vdW and RPBE are single points on those structures. optB88-vdW is close kin to rev-vdW-DF2, so their agreement shows little, and RPBE has no dispersion, so it binds large fragments too weakly. A star marks what is adsorbed. Each fragment is alone in its cell on a clean face, where a film that grows is crowded and rough. Energies are electronic, with no zero-point energy unless they say so. The slab is Sc32Si32, with its lowest 32 atoms held, in a cell of 1.16 nm² by 25 Å, with a dipole correction. Its k-mesh is 2×2 shifted for structures and 3×3 for energies, which are extrapolated from a Gaussian smearing of 0.2 eV. Each energy had a search for lower electronic states. rev-vdW-DF2's also tested for a magnet, and the other methods have spin only where it found one. Wavenumbers are with the slab held still, so by the reduced mass the stretch of a bond to one of its atoms is too low, by up to about half where that atom is much the lighter. Reactants and products are each at their lowest found, and apart, from runs that aren't among those timed here. Atoms count as bonded within 1.22 times the sum of their covalent radii plus 0.1 Å, and hollows of different stacking aren't told apart.", "search": "The learned potential PET-MAD began 18 scans and 40 guesses with the bonds half made, and refined the lowest, which it also tried at 24 other places. Another learned potential climbed from 32 copies of the lowest tops. DFT tried 2 of the lowest paths, and a lower one may exist. Moves between sites and conformers are taken to be faster than the step. One calculator jumped between all these structures, which is the likely cause of any warning on its trajectory's energy.", "known_errors": ["Against 15 barriers of small molecules on Ru, Rh, Ir and NiAl, derived from measurements (three are those of functionals that match molecular beams, one of them RPBE), the mean absolute error was 0.41 eV (46% of the mean size) in rev-vdW-DF2, 0.50 (55%) in r²SCAN+rVV10, 0.35 (39%) in optB88-vdW and 0.16 (18%) in RPBE. On average rev-vdW-DF2 put the 7 from the gas 0.56 eV (77%) too low, the 5 splittings on the surface 0.29 eV (31%) too low and the 3 recombinations 0.28 eV (22%) too high. In rev-vdW-DF2, 29 differences between them of over 0.2 eV (0.87 on average) were 58% off, and 86% had the right sign. So rev-vdW-DF2 missed our pass mark (0.2 eV and 25%, with differences under 50% off and 85% right in sign). RPBE met it. Trends between faces are barely tested. No measured case had a halogen, a precursor or a large ligand, or was on Mo or a silicide.", "In all 26 whole reactions that were checked against tabulated enthalpies (of metal halides, carbonyls and RuO₄), all four methods put the way from the gaseous precursor to the film too far uphill, by a mean 1.6 to 1.9 eV a molecule (47% to 57% of the mean size). Their spread doesn't show this error, and how it's shared among the steps is unknown.", "A random 162 steps were searched again on PET-MAD alone, about three times as hard and from another seed. In rev-vdW-DF2 its top was over 0.1 eV lower (about 14% of a typical barrier) in 24, and that much higher in 11. Only 10 of the lower ones were converged saddles that lead to the products, and those were at most 0.5 eV lower.", "As a test of the program alone, VASP made r²SCAN+rVV10 single points on the same structures for 1099 steps of smaller fragments without spin. Its barriers differed from our DFT code's by a mean 0.004 eV (0.6% of their mean size), and by at most 0.03."], "outcome": "The top is a saddle that was converged on DFT's forces, with a negative curvature along its mode. DFT relaxations from its two sides gave the structures before and after it. Those could stop at 0.05 eV/Å, so either may be a shelf and no true minimum.", "top_above_the_reactants_eV": {"rev-vdW-DF2": 2.06, "r²SCAN+rVV10": 2.24, "optB88-vdW": 2.04, "RPBE": 2.05, "range": "0.20 eV, 10% of their mean size (0.20 eV without RPBE)"}, "reaction_energy_eV": {"rev-vdW-DF2": 1.66, "r²SCAN+rVV10": 1.78, "optB88-vdW": 1.68, "RPBE": 1.43, "range": "0.35 eV, 21% of their mean size (0.12 eV without RPBE)", "signs": "agree"}, "rates": {"about": "By transition-state theory, at kT/h over the highest in free energy of the top and the two sides, with no tunnelling, diffusion or count of equivalent paths. Where two fragments meet, a constant is per site, and is to be multiplied by both coverages. The adsorbate's atoms vibrate harmonically on a rigid slab, with imaginary modes and those under 50 cm⁻¹ raised to that, which understates the entropy of what is loosely bound.", "°C": [200, 300, 400], "forward": {"rev-vdW-DF2_zero_point_change_to_the_top_eV": -0.02, "rev-vdW-DF2_prefactor_over_the_top_at_300_°C_per_s": "1.4e+13", "log10_rate_constant_per_s": {"rev-vdW-DF2": [-8.5, -4.7, -2.0], "r²SCAN+rVV10": [-10.5, -6.3, -3.4], "optB88-vdW": [-8.4, -4.6, -1.9], "RPBE": [-8.5, -4.7, -2.0], "range": [2.1, 1.7, 1.5], "range_without_RPBE": [2.1, 1.7, 1.5]}}, "backward": {"rev-vdW-DF2_zero_point_change_to_the_top_eV": -0.02, "rev-vdW-DF2_prefactor_over_the_top_at_300_°C_per_s": "3.5e+12", "log10_rate_constant_per_s": {"rev-vdW-DF2": [8.5, 9.2, 9.7], "r²SCAN+rVV10": [7.8, 8.7, 9.3], "optB88-vdW": [8.8, 9.5, 10.0], "RPBE": [6.1, 7.2, 8.0], "range": [2.7, 2.3, 2.0], "range_without_RPBE": [1.0, 0.8, 0.7]}}}, "in_rev-vdW-DF2": {"apart": {"Sc(CH3NCH2)(N(CH3)2)*": "Sc to 4 Sc and 1 Si; C to 1 Sc; N to 1 Sc (×2)", "Sc(N(CH3)2)*": "Sc to 4 Sc and 1 Si; N to 1 Sc", "CH3NCH2*": "C to 2 Sc; N to 1 Sc"}, "along_the_path": {"before": {"eV_against_the_top_on_the_structures_mesh": -1.28, "parting_Sc1–N5_Å": 2.05, "bonded": "Sc to 4 Sc and 1 Si; C to 1 Sc; N to 1 Sc (×2)"}, "top": {"eV_against_the_top_on_the_structures_mesh": 0.0, "parting_Sc1–N5_Å": 3.92, "bonded": "Sc to 4 Sc and 1 Si; C to 1 Sc; N to 1 Sc (×2)"}, "after": {"eV_against_the_top_on_the_structures_mesh": -0.16, "parting_Sc1–N5_Å": 4.15, "bonded": "Sc to 4 Sc and 1 Si; C to 1 Sc (×2); N to 2 Sc; N to 1 Sc"}}, "at_the_top": {"bonds_to_the_slab_Å": {"Sc1–Si(s)": [2.59], "Sc1–Sc(s)": [3.21, 3.24, 3.49, 3.49], "C2–Sc(s)": [2.31], "N5–Sc(s)": [2.08], "N14–Sc(s)": [2.27]}, "own_bonds_Å": {"C2–N5": 1.42, "N5–C6": 1.45, "Sc1–N14": 2.14, "C10–N14": 1.48, "N14–C15": 1.47}, "bader_charge_e": -0.97, "bader_charges_e": {"Sc1": 0.8, "C2": -0.03, "N5": -1.14, "C6": 0.32, "C10": 0.27, "N14": -1.22, "C15": 0.28}, "work_function_eV": {"clean": 2.93, "with_it": 3.14}, "d_band_centre_of_the_bonded_atoms_when_clean_eV": 1.38, "moment_of_the_cell_μB": 0.19, "largest_move_of_a_slab_atom_Å": 0.23, "wavenumbers_cm-1": "149i 58 66 76 86 102 122 150 167 170 193 208 218 224 233 239 311 347 364 468 516 819 873 967 1026 1051 1059 1063 1087 1110 1154 1185 1197 1357 1376 1382 1401 1407 1408 1426 1437 1441 1451 2570 2804 2827 2844 2846 2865 2869 2879 2931 2964 2997", "structure_Å": "Sc1 0.00 0.00 2.12; C2 -1.80 4.73 2.03; H3 -2.78 4.16 2.08; H4 -1.78 5.44 2.87; N5 -0.67 3.86 1.99; C6 0.29 4.11 3.05; H7 -0.12 3.90 4.05; H8 0.61 5.18 3.05; H9 1.19 3.49 2.91; C10 -2.65 1.20 3.12; H11 -2.39 1.16 4.20; H12 -3.75 1.24 3.06; H13 -2.23 2.13 2.71; N14 -2.12 0.03 2.40; C15 -2.59 -1.20 3.05; H16 -3.69 -1.33 2.93; H17 -2.10 -2.09 2.62; H18 -2.39 -1.18 4.14; Si(s) 0.12 0.20 -0.47; Sc(s) 2.82 0.15 0.07; Sc(s) -2.55 0.13 0.17; Sc(s) 0.40 -2.50 0.08; Sc(s) -0.11 2.93 0.21; Sc(s) -2.93 5.48 0.16"}}, "run_times": ["a search for a fragment's poses with the learned potential PET-MAD (82 atoms): 699 s on 16 vCPUs (Intel Xeon).", "a search for a step's saddles with the learned potential PET-MAD (82 atoms): 1,653 s on 16 vCPUs (AMD EPYC).", "rev-vdW-DF2 search for a saddle and its ends in our DFT code, with the learned potential PET-MAD choosing the steps (82 atoms): 12,514 s on 16 vCPUs (AMD EPYC).", "rev-vdW-DF2 relaxation of a slab in our DFT code (64 atoms): 66 s on 16 vCPUs (Intel Xeon).", "rev-vdW-DF2 single point on a slab in our DFT code, with a search for lower electronic states, 3 runs (64 to 82 atoms): 26 to 557 s each on 16 vCPUs (AMD EPYC, Intel Xeon).", "r²SCAN+rVV10 single point on a slab in our DFT code, with a search for lower electronic states, 2 runs (64 to 82 atoms): 99 to 534 s each on 16 vCPUs (AMD EPYC, Intel Xeon).", "optB88-vdW single point on a slab in our DFT code, with a search for lower electronic states, 2 runs (64 to 82 atoms): 34 to 341 s each on 16 vCPUs (AMD EPYC).", "RPBE single point on a slab in our DFT code, with a search for lower electronic states, 2 runs (64 to 82 atoms): 48 to 289 s each on 16 vCPUs (AMD EPYC, Intel Xeon).", "searches for saddles and their ends with a learned potential, and not DFT (82 atoms): 41 s on one shared H100.", "rev-vdW-DF2 force constants of an adsorbate by finite differences in our DFT code, 3 runs (82 atoms): 761 to 1,719 s each on 16 vCPUs (AMD EPYC, Intel Xeon)."]}